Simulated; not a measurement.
{"material": "amorphous Al₀.₉Mg₀.₁O₁.₄₅ on monolayer MoSe₂", "family": "amorphous insulators on monolayer channels", "design": {"channel": "MoSe2", "host": "Al", "guest": "Mg", "share": 0.1, "nitrogen": 0}, "what": "one periodic stack of amorphous Al₀.₉Mg₀.₁O₁.₄₅ and monolayer MoSe₂, with two interfaces", "formula": "Al54Mg6Mo12H8O91Se24", "method": "A stack is periodic, with one perfect trigonal prismatic sheet of 12 formula units between the two faces of a film of the insulator. The film was melted and quenched alone by the learned potential PET-MAD, with every mass set to 25 u, and four hydrogens on each face, which extra anions balance (two H₂O in an oxide). Restraints kept it within 21 Å, the anions apart, and each hydrogen on an anion near its face. That potential, with D3's dispersion, laid the sheet on the film and set the stack's height. Then r²SCAN+rVV10 relaxed its atoms for up to about eight steps at Γ, and r²SCAN at one other k-point lined up the sheet and the film's middle by the potentials at their atoms. The insulator's edges are medians over 6 cells of the glass alone, which PET-MAD quenched and r²SCAN relaxed. They are from PBE0 with 1/ε∞ of exact exchange, in one snapshot of PET-MAD's zero-point and 300 K vibrations. The sheet is cut from the 2H crystal, as r²SCAN+rVV10 relaxes that. Its edges are the free sheet's in HSE06, each moved as spin–orbit coupling moves r²SCAN's. The code is our DFT code, but for the crystal, the spin–orbit shifts and the glass's ε∞, which are VASP's.", "check_against_measurements": {"summary": "This method failed its check, against 20 barriers for holes by photoemission on MoS₂ and WS₂ of one or more layers. A change of insulator was 1.31 eV off (root mean square), where 0.5 was allowed and predicting no change gives 1.28. The values were 1.0 eV off, and the worst, one each of TiO₂ and ZnO, 2.5 eV. Three changes of channel on silica were 0.95 eV off, against 0.57. Six conduction edges by internal photoemission were from 0.4 eV too low to 1.4 eV too high. These figures are from before hydrogen was tethered to the anions in the melt. The channel's gap, which the barrier for electrons subtracts, is unchecked, as are the density, the permittivity and the bonds.", "properties": {}}, "caveats": ["The barriers rest on the dipoles of the film's faces, which the potential and the assumed amount of hydrogen set, and the standard errors leave that out. The potential feels no long-range field, and nothing keeps a film unpolarised. So a stack's barriers are for the film's middle, between faces whose own can differ by 2 eV. An insulator that is grown on a sheet may meet it quite differently, and its screening of the sheet's gap isn't included.", "A stack has a gap if r²SCAN gives it over 0.3 eV at its one k-point. The others are averaged in, and the mean is unsound if they are the majority.", "By our own rule, a cell is partly crystallised if its cations' strongest Bragg peak is over half a perfect crystal's. Glassy ones have 0.15 to 0.4 of it, and some lie between.", "The hybrid's gaps of these glasses can miss those of real films by about 2 eV either way. Silica's is 9.9 eV against a measured 8.9 (Afanas'ev and Stesmans, 2000).", "The quick quench leaves defects in some films, such as molecules of water, or silicon with under four anions."], "this_stack": {"electron_barrier_ev": 2.023, "hole_barrier_ev": 3.263, "r2scan_gap_at_one_k_point_ev": 1.981}, "mean_of_all_stacks": {"electron_barrier_ev": 1.892, "hole_barrier_ev": 3.392, "percent_with_a_gap": 100.0}, "partly_crystallised": false, "strongest_bragg_peak_of_the_cations": 0.188, "closest_pair_across_without_hydrogen": {"atoms": "Se–O", "angstrom": 3.01}, "hydrogens_on_no_anion": 0, "oxygens_with_two_or_more_hydrogens": 0, "quench_ps": 14.1, "structure_from_learned_potential": {"lattice_angstrom": [[11.46, 0.0, 0.0], [-5.73, 9.924, 0.0], [0.0, 0.0, 24.68]], "sites_fractional": [["Mo", 0.1622, 0.706, 0.0644], ["Se", 0.8296, 0.3722, 0.9976], ["Se", 0.8289, 0.3717, 0.1311], ["Mo", 0.3302, 0.0404, 0.0621], ["Se", 0.9973, 0.7047, 0.9961], ["Se", 0.9963, 0.7066, 0.131], ["Mo", 0.1633, 0.2051, 0.0628], ["Se", 0.8308, 0.8721, 0.9951], ["Se", 0.8315, 0.8718, 0.1291], ["Mo", 0.33, 0.5381, 0.0632], ["Se", 0.9967, 0.2064, 0.9962], ["Se", 0.9963, 0.2037, 0.1307], ["Mo", 0.4964, 0.8725, 0.0626], ["Se", 0.1618, 0.5393, 0.9983], ["Se", 0.1642, 0.5388, 0.1315], ["Mo", 0.4977, 0.3721, 0.0628], ["Se", 0.1636, 0.0395, 0.9951], ["Se", 0.1638, 0.0391, 0.1295], ["Mo", 0.665, 0.7052, 0.0626], ["Se", 0.3303, 0.3717, 0.9959], ["Se", 0.3308, 0.372, 0.129], ["Mo", 0.8307, 0.0384, 0.0625], ["Se", 0.497, 0.7053, 0.996], ["Se", 0.4975, 0.7061, 0.1291], ["Mo", 0.6626, 0.2058, 0.0631], ["Se", 0.3279, 0.8709, 0.9961], ["Se", 0.331, 0.8752, 0.1293], ["Mo", 0.8309, 0.5398, 0.0639], ["Se", 0.4978, 0.2063, 0.9952], ["Se", 0.4961, 0.2055, 0.1301], ["Mo", 0.9977, 0.8722, 0.0625], ["Se", 0.6651, 0.5383, 0.9959], ["Se", 0.6632, 0.5392, 0.1303], ["Mo", 0.9961, 0.3714, 0.0646], ["Se", 0.6629, 0.0392, 0.9955], ["Se", 0.6634, 0.0389, 0.1292], ["O", 0.9407, 0.5714, 0.6832], ["O", 0.7163, 0.2897, 0.6846], ["O", 0.1667, 0.4864, 0.4844], ["Al", 0.293, 0.0126, 0.6482], ["O", 0.585, 0.9763, 0.824], ["O", 0.9211, 0.3038, 0.4112], ["O", 0.8145, 0.7018, 0.717], ["O", 0.2886, 0.5408, 0.8856], ["O", 0.975, 0.9326, 0.455], ["Al", 0.4001, 0.1725, 0.462], ["Al", 0.7865, 0.2208, 0.6339], ["O", 0.8134, 0.1379, 0.694], ["Al", 0.6319, 0.1213, 0.5401], ["O", 0.028, 0.2977, 0.3069], ["Al", 0.0387, 0.4623, 0.4377], ["Al", 0.6552, 0.624, 0.2957], ["Al", 0.61, 0.0248, 0.3162], ["O", 0.8697, 0.5486, 0.8248], ["O", 0.1197, 0.9226, 0.3591], ["O", 0.936, 0.356, 0.6157], ["O", 0.5105, 0.9577, 0.5174], ["O", 0.3017, 0.5682, 0.3286], ["Al", 0.1468, 0.9577, 0.4289], ["O", 0.6809, 0.8751, 0.2358], ["Al", 0.7917, 0.8301, 0.6915], ["O", 0.2732, 0.802, 0.3353], ["O", 0.1645, 0.729, 0.868], ["O", 0.0906, 0.7796, 0.4381], ["O", 0.3744, 0.3186, 0.7355], ["O", 0.4358, 0.5675, 0.5431], ["Al", 0.8558, 0.5313, 0.3399], ["O", 0.0929, 0.5803, 0.3842], ["O", 0.1699, 0.085, 0.768], ["Al", 0.2169, 0.2734, 0.7673], ["O", 0.7179, 0.5071, 0.2947], ["O", 0.8975, 0.7091, 0.5204], ["Al", 0.8444, 0.3806, 0.8382], ["O", 0.7289, 0.0709, 0.5828], ["O", 0.9944, 0.4311, 0.8845], ["O", 0.2338, 0.1338, 0.4452], ["Al", 0.3102, 0.5786, 0.7252], ["O", 0.7816, 0.0841, 0.2932], ["O", 0.1018, 0.5472, 0.7984], ["O", 0.1586, 0.8828, 0.6855], ["O", 0.5831, 0.2086, 0.7837], ["Al", 0.7648, 0.1671, 0.4332], ["O", 0.6947, 0.8246, 0.6361], ["O", 0.6321, 0.4816, 0.5182], ["O", 0.9193, 0.0244, 0.8067], ["Al", 0.0254, 0.9726, 0.624], ["O", 0.7889, 0.9068, 0.3673], ["O", 0.2487, 0.446, 0.7714], ["O", 0.483, 0.0325, 0.2822], ["Al", 0.3939, 0.8587, 0.5716], ["O", 0.5119, 0.6092, 0.2587], ["Mg", 0.6299, 0.8249, 0.4205], ["O", 0.8831, 0.4064, 0.3152], ["Al", 0.0548, 0.5119, 0.6379], ["Al", 0.2591, 0.9182, 0.8618], ["Al", 0.1106, 0.2051, 0.3079], ["Mg", 0.5706, 0.8661, 0.6832], ["Al", 0.3767, 0.6039, 0.6057], ["Al", 0.044, 0.6619, 0.8112], ["O", 0.3106, 0.9155, 0.7906], ["O", 0.7812, 0.0284, 0.4529], ["O", 0.4331, 0.2187, 0.5307], ["Al", 0.9873, 0.7431, 0.6974], ["O", 0.5114, 0.3223, 0.4247], ["O", 0.8201, 0.5412, 0.4113], ["Al", 0.5955, 0.3652, 0.5748], ["O", 0.0562, 0.2389, 0.7396], ["Mg", 0.0996, 0.4886, 0.3166], ["O", 0.7168, 0.2554, 0.8764], ["O", 0.3366, 0.995, 0.4465], ["O", 0.0044, 0.0256, 0.2866], ["Al", 0.4592, 0.9083, 0.7706], ["Al", 0.0778, 0.0513, 0.8295], ["O", 0.449, 0.7775, 0.6146], ["Al", 0.493, 0.2522, 0.7375], ["Al", 0.9036, 0.6439, 0.5882], ["O", 0.8142, 0.777, 0.288], ["O", 0.4154, 0.7493, 0.7405], ["Al", 0.5977, 0.6175, 0.5131], ["O", 0.6062, 0.4261, 0.709], ["O", 0.6529, 0.2472, 0.5846], ["O", 0.225, 0.2949, 0.5445], ["O", 0.9279, 0.9756, 0.568], ["Al", 0.8634, 0.2473, 0.3318], ["Al", 0.2147, 0.253, 0.4093], ["O", 0.2015, 0.0807, 0.6122], ["O", 0.4171, 0.0395, 0.8846], ["Al", 0.7068, 0.1798, 0.7376], ["Al", 0.3299, 0.8872, 0.2708], ["Al", 0.5711, 0.1201, 0.8501], ["Al", 0.9071, 0.0766, 0.7333], ["Al", 0.1623, 0.5689, 0.8665], ["Al", 0.3671, 0.4642, 0.3048], ["O", 0.1717, 0.8951, 0.2545], ["O", 0.4357, 0.7944, 0.4221], ["O", 0.2067, 0.5427, 0.5903], ["O", 0.0462, 0.6255, 0.5871], ["Al", 0.7509, 0.9278, 0.5797], ["Al", 0.9068, 0.015, 0.4147], ["Al", 0.0125, 0.865, 0.3006], ["O", 0.7105, 0.7982, 0.5249], ["O", 0.7173, 0.7409, 0.8392], ["O", 0.9832, 0.6931, 0.3201], ["Al", 0.1182, 0.7506, 0.368], ["O", 0.6898, 0.1458, 0.369], ["O", 0.3666, 0.7736, 0.2366], ["O", 0.7446, 0.5075, 0.6106], ["Al", 0.8162, 0.942, 0.2949], ["O", 0.3707, 0.0994, 0.7073], ["Al", 0.8879, 0.8582, 0.5147], ["Al", 0.2198, 0.9696, 0.7489], ["O", 0.9521, 0.9852, 0.6841], ["Al", 0.3736, 0.7328, 0.3564], ["O", 0.4049, 0.5443, 0.67], ["O", 0.9795, 0.5289, 0.4893], ["Mg", 0.7205, 0.9084, 0.8166], ["O", 0.7276, 0.8972, 0.7382], ["O", 0.1266, 0.9522, 0.8647], ["O", 0.6838, 0.2177, 0.479], ["O", 0.0353, 0.78, 0.77], ["Mg", 0.8185, 0.6806, 0.7958], ["Al", 0.9402, 0.645, 0.4621], ["O", 0.5228, 0.518, 0.3446], ["O", 0.2504, 0.3414, 0.2544], ["O", 0.5608, 0.0147, 0.7187], ["O", 0.8724, 0.3123, 0.777], ["O", 0.9518, 0.7916, 0.6268], ["O", 0.3795, 0.9805, 0.6025], ["Al", 0.3805, 0.8746, 0.4679], ["Al", 0.7618, 0.4598, 0.678], ["O", 0.535, 0.8364, 0.3236], ["Al", 0.4615, 0.4264, 0.6806], ["O", 0.0472, 0.1547, 0.3873], ["O", 0.4525, 0.3466, 0.6171], ["Mg", 0.6865, 0.3895, 0.4595], ["O", 0.1434, 0.5155, 0.6974], ["O", 0.5864, 0.6315, 0.4427], ["O", 0.2731, 0.2994, 0.3432], ["Al", 0.0598, 0.3969, 0.7547], ["Al", 0.135, 0.5911, 0.5346], ["O", 0.2741, 0.7591, 0.5195], ["Al", 0.5059, 0.7615, 0.254], ["Al", 0.2821, 0.4389, 0.5079], ["O", 0.1854, 0.2335, 0.841], ["Al", 0.3132, 0.2297, 0.5738], ["Al", 0.4945, 0.4682, 0.4131], ["O", 0.3286, 0.4072, 0.4419], ["H", 0.6963, 0.9517, 0.214], ["H", 0.6513, 0.4129, 0.2915], ["H", 0.2392, 0.3612, 0.2175], ["H", 0.1763, 0.9398, 0.2206], ["H", 0.9664, 0.3896, 0.9196], ["H", 0.3601, 0.598, 0.9098], ["H", 0.6808, 0.6943, 0.8727], ["H", 0.1931, 0.3016, 0.8659]]}, "structure_after_r2scan": {"lattice_angstrom": [[11.46, 0.0, 0.0], [-5.73, 9.924, 0.0], [0.0, 0.0, 24.68]], "sites_fractional": [["Mo", 0.1592, 0.7365, 0.0617], ["Se", 0.8256, 0.4036, 0.9938], ["Se", 0.8261, 0.4031, 0.1282], ["Mo", 0.3277, 0.0713, 0.0597], ["Se", 0.9943, 0.7358, 0.9928], ["Se", 0.9926, 0.7376, 0.1283], ["Mo", 0.1605, 0.2367, 0.0601], ["Se", 0.8279, 0.9037, 0.992], ["Se", 0.829, 0.9032, 0.1263], ["Mo", 0.3271, 0.5703, 0.0601], ["Se", 0.9934, 0.2367, 0.9931], ["Se", 0.993, 0.2356, 0.1277], ["Mo", 0.4933, 0.903, 0.0604], ["Se", 0.1601, 0.5714, 0.9945], ["Se", 0.1604, 0.5693, 0.1287], ["Mo", 0.4945, 0.403, 0.0599], ["Se", 0.1615, 0.0714, 0.9922], ["Se", 0.1608, 0.0701, 0.1274], ["Mo", 0.6609, 0.7367, 0.0595], ["Se", 0.3273, 0.4035, 0.9926], ["Se", 0.328, 0.4039, 0.1264], ["Mo", 0.8264, 0.0695, 0.0598], ["Se", 0.4932, 0.7367, 0.9923], ["Se", 0.4947, 0.7361, 0.1266], ["Mo", 0.6595, 0.2361, 0.0604], ["Se", 0.3245, 0.9015, 0.9937], ["Se", 0.3277, 0.9055, 0.1276], ["Mo", 0.8272, 0.5707, 0.0608], ["Se", 0.4944, 0.2365, 0.992], ["Se", 0.4935, 0.237, 0.1277], ["Mo", 0.995, 0.9037, 0.0594], ["Se", 0.6614, 0.5698, 0.9925], ["Se", 0.66, 0.5705, 0.1276], ["Mo", 0.9929, 0.4033, 0.061], ["Se", 0.6587, 0.0695, 0.9926], ["Se", 0.6604, 0.0694, 0.1277], ["O", 0.9427, 0.564, 0.6856], ["O", 0.7174, 0.2821, 0.6859], ["O", 0.1673, 0.4796, 0.4857], ["Al", 0.2957, 0.006, 0.6493], ["O", 0.5886, 0.9721, 0.825], ["O", 0.9206, 0.2967, 0.4123], ["O", 0.8183, 0.6973, 0.7191], ["O", 0.3037, 0.5533, 0.8868], ["O", 0.9743, 0.924, 0.4554], ["Al", 0.3993, 0.1648, 0.4625], ["Al", 0.7872, 0.2131, 0.6352], ["O", 0.8154, 0.1311, 0.6956], ["Al", 0.6311, 0.1134, 0.5416], ["O", 0.0271, 0.2906, 0.3076], ["Al", 0.0393, 0.4553, 0.4387], ["Al", 0.6523, 0.6167, 0.2956], ["Al", 0.6087, 0.0176, 0.3172], ["O", 0.874, 0.5435, 0.8269], ["O", 0.1183, 0.9145, 0.3597], ["O", 0.9375, 0.3481, 0.6177], ["O", 0.5108, 0.9496, 0.5183], ["O", 0.2997, 0.5615, 0.3281], ["Al", 0.1466, 0.95, 0.4294], ["O", 0.6795, 0.8709, 0.2356], ["Al", 0.7938, 0.8237, 0.6928], ["O", 0.2716, 0.7945, 0.335], ["O", 0.168, 0.7254, 0.8692], ["O", 0.0912, 0.7721, 0.4386], ["O", 0.3779, 0.3139, 0.7376], ["O", 0.4359, 0.5593, 0.5443], ["Al", 0.8535, 0.5244, 0.3402], ["O", 0.0939, 0.5735, 0.3851], ["O", 0.1727, 0.0794, 0.7694], ["Al", 0.2194, 0.2674, 0.7688], ["O", 0.7158, 0.5005, 0.295], ["O", 0.8992, 0.7023, 0.5216], ["Al", 0.8505, 0.3761, 0.8398], ["O", 0.7285, 0.0628, 0.5844], ["O", 0.0029, 0.4249, 0.8852], ["O", 0.2331, 0.1262, 0.4452], ["Al", 0.3129, 0.572, 0.7268], ["O", 0.7806, 0.0771, 0.294], ["O", 0.1041, 0.543, 0.7995], ["O", 0.1616, 0.8755, 0.6866], ["O", 0.5868, 0.2036, 0.7848], ["Al", 0.765, 0.1594, 0.4348], ["O", 0.6968, 0.8175, 0.6373], ["O", 0.6327, 0.4744, 0.5194], ["O", 0.9215, 0.018, 0.8077], ["Al", 0.0265, 0.9652, 0.6248], ["O", 0.7864, 0.8989, 0.3679], ["O", 0.2532, 0.4415, 0.7747], ["O", 0.4825, 0.0263, 0.2833], ["Al", 0.3951, 0.8511, 0.5727], ["O", 0.5103, 0.6039, 0.2584], ["Mg", 0.6282, 0.8159, 0.4211], ["O", 0.8809, 0.3987, 0.3167], ["Al", 0.0573, 0.5039, 0.6391], ["Al", 0.2636, 0.9146, 0.8633], ["Al", 0.1092, 0.1975, 0.3085], ["Mg", 0.5739, 0.8614, 0.6839], ["Al", 0.3776, 0.596, 0.6069], ["Al", 0.0475, 0.6585, 0.8125], ["O", 0.3142, 0.9112, 0.7919], ["O", 0.7822, 0.021, 0.4542], ["O", 0.4327, 0.2115, 0.5312], ["Al", 0.9897, 0.7364, 0.6989], ["O", 0.5106, 0.3151, 0.4253], ["O", 0.8201, 0.5352, 0.4119], ["Al", 0.5966, 0.3581, 0.5759], ["O", 0.0598, 0.2345, 0.741], ["Mg", 0.097, 0.4811, 0.3173], ["O", 0.7227, 0.2507, 0.8778], ["O", 0.3364, 0.9876, 0.4476], ["O", 0.0028, 0.0179, 0.2872], ["Al", 0.4619, 0.9026, 0.7719], ["Al", 0.0795, 0.044, 0.8305], ["O", 0.4499, 0.7695, 0.6158], ["Al", 0.4959, 0.246, 0.7383], ["Al", 0.9049, 0.6372, 0.5891], ["O", 0.8118, 0.7696, 0.2885], ["O", 0.4176, 0.7426, 0.7421], ["Al", 0.5975, 0.6093, 0.514], ["O", 0.6087, 0.4199, 0.71], ["O", 0.6538, 0.2404, 0.5857], ["O", 0.2253, 0.2879, 0.546], ["O", 0.9283, 0.9673, 0.5689], ["Al", 0.8626, 0.2399, 0.333], ["Al", 0.2124, 0.245, 0.4098], ["O", 0.2028, 0.0721, 0.6128], ["O", 0.422, 0.0378, 0.8855], ["Al", 0.709, 0.173, 0.7389], ["Al", 0.3287, 0.8821, 0.2709], ["Al", 0.5762, 0.1166, 0.8512], ["Al", 0.9101, 0.0711, 0.7346], ["Al", 0.1678, 0.5675, 0.8676], ["Al", 0.3654, 0.4575, 0.3047], ["O", 0.1707, 0.8902, 0.2551], ["O", 0.4339, 0.7867, 0.4223], ["O", 0.2077, 0.5353, 0.5917], ["O", 0.0461, 0.6167, 0.5885], ["Al", 0.7516, 0.92, 0.5806], ["Al", 0.9056, 0.0062, 0.4152], ["Al", 0.0118, 0.8582, 0.301], ["O", 0.711, 0.7895, 0.5261], ["O", 0.7138, 0.7311, 0.8402], ["O", 0.9822, 0.6855, 0.3205], ["Al", 0.1172, 0.7434, 0.3684], ["O", 0.6897, 0.1363, 0.3706], ["O", 0.3665, 0.7715, 0.2349], ["O", 0.7469, 0.5007, 0.6119], ["Al", 0.8148, 0.9347, 0.2954], ["O", 0.3723, 0.0935, 0.7084], ["Al", 0.8883, 0.8505, 0.5154], ["Al", 0.2212, 0.9626, 0.7501], ["O", 0.9543, 0.9791, 0.6851], ["Al", 0.3713, 0.7251, 0.3566], ["O", 0.4059, 0.5365, 0.6713], ["O", 0.9802, 0.5224, 0.4901], ["Mg", 0.722, 0.9018, 0.8178], ["O", 0.7295, 0.8907, 0.7393], ["O", 0.1301, 0.9474, 0.8666], ["O", 0.6825, 0.2096, 0.4802], ["O", 0.0399, 0.7768, 0.7713], ["Mg", 0.8178, 0.6719, 0.7978], ["Al", 0.9408, 0.6383, 0.4628], ["O", 0.5206, 0.5118, 0.3449], ["O", 0.2508, 0.3328, 0.2545], ["O", 0.5627, 0.0084, 0.7199], ["O", 0.8763, 0.307, 0.7784], ["O", 0.9538, 0.7843, 0.6283], ["O", 0.3835, 0.9744, 0.6039], ["Al", 0.3797, 0.8665, 0.4688], ["Al", 0.7646, 0.4526, 0.6792], ["O", 0.5323, 0.8287, 0.3234], ["Al", 0.4635, 0.4194, 0.6818], ["O", 0.0455, 0.1453, 0.3873], ["O", 0.4534, 0.3392, 0.6184], ["Mg", 0.6858, 0.3823, 0.4602], ["O", 0.1466, 0.508, 0.6988], ["O", 0.5848, 0.623, 0.4436], ["O", 0.2712, 0.294, 0.344], ["Al", 0.0617, 0.3915, 0.7563], ["Al", 0.1352, 0.5835, 0.5358], ["O", 0.2743, 0.7517, 0.5208], ["Al", 0.5036, 0.756, 0.2533], ["Al", 0.2819, 0.4311, 0.5089], ["O", 0.1853, 0.2267, 0.8427], ["Al", 0.3138, 0.2224, 0.5748], ["Al", 0.4926, 0.4604, 0.4133], ["O", 0.3273, 0.3989, 0.4428], ["H", 0.6947, 0.9519, 0.2172], ["H", 0.6508, 0.4059, 0.2909], ["H", 0.2415, 0.3521, 0.2173], ["H", 0.1763, 0.9368, 0.2216], ["H", 0.9788, 0.3778, 0.9193], ["H", 0.3465, 0.5287, 0.8585], ["H", 0.678, 0.6886, 0.8745], ["H", 0.177, 0.2864, 0.8677]]}, "definitions": "The barrier for holes is the channel's valence edge less the insulator's, and that for electrons is the insulator's conduction edge less the channel's. By our own rule, the glass's valence edge passes over one filled level for every 20 anions, which in oxides usually puts it 0.2 to 0.7 eV under the highest, and with nitrogen can put it further. Its conduction edge passes over up to as many empty levels that are spread over fewer than ten atoms.", "run_times": ["r²SCAN and HSE06 on the channel in our DFT code, 2 runs (3 to 12 atoms): 10 to 58 s each on 16 vCPUs (AMD EPYC).", "melt, quench and vibrations of the glass with PET-MAD, 6 runs (125 atoms): 3,907 to 4,171 s each on 4 vCPUs (AMD EPYC).", "r²SCAN relaxation of the glass in our DFT code, 6 runs (125 atoms): 93 to 195 s each on 16 vCPUs (AMD EPYC).", "levels of the glass in our DFT code, once with HSE06 and twice with dielectric-dependent PBE0, 6 runs (125 atoms): 194 to 330 s each on 16 vCPUs (AMD EPYC).", "melt and quench of the film with PET-MAD, 16 runs (159 atoms): 2,422 to 4,992 s each on 4 vCPUs (AMD EPYC).", "relaxation of the sheet on the film with PET-MAD and D3, 16 runs (195 atoms): 284 to 959 s each on 4 vCPUs (AMD EPYC, Intel Xeon).", "r²SCAN+rVV10 relaxation of the stack in our DFT code, 16 runs (195 atoms): 62 to 202 s each on 16 vCPUs (AMD EPYC, Intel Xeon)."]}